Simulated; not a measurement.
{"series": "recombinative desorption, as the reaction changes (crystal: Ge; face: (001)-2×1; cover of the other sites: H; site: two neighbouring top atoms that aren't dimerised, of which only the first reacts; strain: strained by +1.5% in its plane)", "what_changes": "the reaction", "about": "These values are gathered from the members' own records, and the series may have further members that aren't given here. A pair of members is compared in the methods that have both. The methods disagree on it if two put it in opposite orders, each by more than any stated margin, and it's otherwise too close to tell if one is within that margin. Signs are counted likewise. A percentage is null where the mean size is within the margin. Agreement between methods doesn't show that they're right.", "quantities": [{"quantity": "the barrier from the lowest earlier minimum on the surface to the saddle, in eV", "methods_and_checks": ["Plane-wave PAW DFT on slabs in the DFT code, with no zero-point terms. A learned potential proposed the structures, r²SCAN+rVV10 converged them, and any other method is a single point on those. This sort of step missed our check against measurements. Against 6 measured barriers to the desorption of H₂ from Si, Ge and diamond, and of HCl and HBr from Ge, with zero-point terms added and the lowest of our mechanisms for each, r²SCAN+rVV10 was off by 0.33 eV on average (15% of their mean size), and too high in 4. On the same structures the error was 0.34 eV (15%) in HSE06-D3(BJ), 0.43 eV (19%) in rev-vdW-DF2, 0.49 eV (21%) in RPBE. Of 8 differences over 0.3 eV between those cases, r²SCAN+rVV10 had the right sign in 8, and was off by 0.63 eV (39%) on average. Most of the references rest on desorption peaks with an assumed prefactor, and are uncertain by about 15%. The largest misses, on diamond, are each for one mechanism. RPBE has no dispersion term, so can put a state that dispersion binds, as it does a large adsorbed molecule, far too high. The methods' agreement is therefore also counted without it. A value “on a cluster” is a hybrid's on the slab, corrected to the named method on a cluster that is cut from it, and so isn't independent of that hybrid's."], "members": [{"member": "Cl* + H* → HCl(g), with both atoms from the first of two neighbouring top atoms that aren't dimerised (GeH–Cl and GeH–H)", "r²SCAN+rVV10": 1.93, "CCSD(T) on a cluster": 2.19, "HSE06-D3(BJ)": 2.02, "rev-vdW-DF2": 1.68, "RPBE": 1.64, "ωB97M-V": 2.23}, {"member": "H* + H* → H₂(g), with both atoms from the first of two neighbouring top atoms that aren't dimerised (GeH–H and GeH–H)", "note": "Its own record lists a doubt.", "r²SCAN+rVV10": 1.66, "CCSD(T) on a cluster": 1.83, "HSE06-D3(BJ)": 1.73, "rev-vdW-DF2": 1.5, "RPBE": 1.56, "ωB97M-V": 1.83}], "agreement": {"margin": 0.03, "all methods but CCSD(T) on a cluster and RPBE": {"on_each_member's_sign": {"agree": 2, "disagree": 0}, "on_each_pair's_order": {"agree": 1, "disagree": 0}}, "all methods": {"on_each_member's_sign": {"agree": 2, "disagree": 0}, "on_each_pair's_order": {"agree": 1, "disagree": 0}}, "HSE06-D3(BJ) against r²SCAN+rVV10": {"on_each_member's_sign": {"agree": 2, "disagree": 0}, "on_each_pair's_order": {"agree": 1, "disagree": 0}, "mean_difference": 0.08, "mean_absolute_difference_as_percent_of_the_mean_size": 4.5, "mean_absolute_difference_in_changes_between_members_as_percent_of_their_mean_size": 7.4}, "rev-vdW-DF2 against r²SCAN+rVV10": {"on_each_member's_sign": {"agree": 2, "disagree": 0}, "on_each_pair's_order": {"agree": 1, "disagree": 0}, "mean_difference": -0.205, "mean_absolute_difference_as_percent_of_the_mean_size": 11.4, "mean_absolute_difference_in_changes_between_members_as_percent_of_their_mean_size": 33.3}, "ωB97M-V against r²SCAN+rVV10": {"on_each_member's_sign": {"agree": 2, "disagree": 0}, "on_each_pair's_order": {"agree": 1, "disagree": 0}, "mean_difference": 0.235, "mean_absolute_difference_as_percent_of_the_mean_size": 13.1, "mean_absolute_difference_in_changes_between_members_as_percent_of_their_mean_size": 48.1}, "CCSD(T) on a cluster against r²SCAN+rVV10": {"on_each_member's_sign": {"agree": 2, "disagree": 0}, "on_each_pair's_order": {"agree": 1, "disagree": 0}, "mean_difference": 0.215, "mean_absolute_difference_as_percent_of_the_mean_size": 12.0, "mean_absolute_difference_in_changes_between_members_as_percent_of_their_mean_size": 33.3}, "RPBE against r²SCAN+rVV10": {"on_each_member's_sign": {"agree": 2, "disagree": 0}, "on_each_pair's_order": {"agree": 1, "disagree": 0}, "mean_difference": -0.195, "mean_absolute_difference_as_percent_of_the_mean_size": 10.9, "mean_absolute_difference_in_changes_between_members_as_percent_of_their_mean_size": 70.4}}}, {"quantity": "the largest rise on the whole way from the reactants to the products, any desorption included, in eV", "methods_and_checks": ["Plane-wave PAW DFT on slabs in the DFT code, with no zero-point terms. A learned potential proposed the structures, r²SCAN+rVV10 converged them, and any other method is a single point on those. This sort of step missed our check against measurements. Against 6 measured barriers to the desorption of H₂ from Si, Ge and diamond, and of HCl and HBr from Ge, with zero-point terms added and the lowest of our mechanisms for each, r²SCAN+rVV10 was off by 0.33 eV on average (15% of their mean size), and too high in 4. On the same structures the error was 0.34 eV (15%) in HSE06-D3(BJ), 0.43 eV (19%) in rev-vdW-DF2, 0.49 eV (21%) in RPBE. Of 8 differences over 0.3 eV between those cases, r²SCAN+rVV10 had the right sign in 8, and was off by 0.63 eV (39%) on average. Most of the references rest on desorption peaks with an assumed prefactor, and are uncertain by about 15%. The largest misses, on diamond, are each for one mechanism. RPBE has no dispersion term, so can put a state that dispersion binds, as it does a large adsorbed molecule, far too high. The methods' agreement is therefore also counted without it. A value “on a cluster” is a hybrid's on the slab, corrected to the named method on a cluster that is cut from it, and so isn't independent of that hybrid's."], "members": [{"member": "Cl* + H* → HCl(g), with both atoms from the first of two neighbouring top atoms that aren't dimerised (GeH–Cl and GeH–H)", "r²SCAN+rVV10": 1.93, "CCSD(T) on a cluster": 2.19, "HSE06-D3(BJ)": 2.02, "rev-vdW-DF2": 1.68, "RPBE": 1.64, "ωB97M-V": 2.23}, {"member": "H* + H* → H₂(g), with both atoms from the first of two neighbouring top atoms that aren't dimerised (GeH–H and GeH–H)", "note": "Its own record lists a doubt.", "r²SCAN+rVV10": 1.66, "CCSD(T) on a cluster": 1.83, "HSE06-D3(BJ)": 1.73, "rev-vdW-DF2": 1.5, "RPBE": 1.56, "ωB97M-V": 1.83}], "agreement": {"margin": 0.03, "all methods but CCSD(T) on a cluster and RPBE": {"on_each_member's_sign": {"agree": 2, "disagree": 0}, "on_each_pair's_order": {"agree": 1, "disagree": 0}}, "all methods": {"on_each_member's_sign": {"agree": 2, "disagree": 0}, "on_each_pair's_order": {"agree": 1, "disagree": 0}}, "HSE06-D3(BJ) against r²SCAN+rVV10": {"on_each_member's_sign": {"agree": 2, "disagree": 0}, "on_each_pair's_order": {"agree": 1, "disagree": 0}, "mean_difference": 0.08, "mean_absolute_difference_as_percent_of_the_mean_size": 4.5, "mean_absolute_difference_in_changes_between_members_as_percent_of_their_mean_size": 7.4}, "rev-vdW-DF2 against r²SCAN+rVV10": {"on_each_member's_sign": {"agree": 2, "disagree": 0}, "on_each_pair's_order": {"agree": 1, "disagree": 0}, "mean_difference": -0.205, "mean_absolute_difference_as_percent_of_the_mean_size": 11.4, "mean_absolute_difference_in_changes_between_members_as_percent_of_their_mean_size": 33.3}, "ωB97M-V against r²SCAN+rVV10": {"on_each_member's_sign": {"agree": 2, "disagree": 0}, "on_each_pair's_order": {"agree": 1, "disagree": 0}, "mean_difference": 0.235, "mean_absolute_difference_as_percent_of_the_mean_size": 13.1, "mean_absolute_difference_in_changes_between_members_as_percent_of_their_mean_size": 48.1}, "CCSD(T) on a cluster against r²SCAN+rVV10": {"on_each_member's_sign": {"agree": 2, "disagree": 0}, "on_each_pair's_order": {"agree": 1, "disagree": 0}, "mean_difference": 0.215, "mean_absolute_difference_as_percent_of_the_mean_size": 12.0, "mean_absolute_difference_in_changes_between_members_as_percent_of_their_mean_size": 33.3}, "RPBE against r²SCAN+rVV10": {"on_each_member's_sign": {"agree": 2, "disagree": 0}, "on_each_pair's_order": {"agree": 1, "disagree": 0}, "mean_difference": -0.195, "mean_absolute_difference_as_percent_of_the_mean_size": 10.9, "mean_absolute_difference_in_changes_between_members_as_percent_of_their_mean_size": 70.4}}}, {"quantity": "the reaction energy, in eV", "methods_and_checks": ["Plane-wave PAW DFT on slabs in the DFT code, with no zero-point terms. A learned potential proposed the structures, r²SCAN+rVV10 converged them, and any other method is a single point on those. This sort of step missed our check against measurements. Against 6 measured barriers to the desorption of H₂ from Si, Ge and diamond, and of HCl and HBr from Ge, with zero-point terms added and the lowest of our mechanisms for each, r²SCAN+rVV10 was off by 0.33 eV on average (15% of their mean size), and too high in 4. On the same structures the error was 0.34 eV (15%) in HSE06-D3(BJ), 0.43 eV (19%) in rev-vdW-DF2, 0.49 eV (21%) in RPBE. Of 8 differences over 0.3 eV between those cases, r²SCAN+rVV10 had the right sign in 8, and was off by 0.63 eV (39%) on average. Most of the references rest on desorption peaks with an assumed prefactor, and are uncertain by about 15%. The largest misses, on diamond, are each for one mechanism. RPBE has no dispersion term, so can put a state that dispersion binds, as it does a large adsorbed molecule, far too high. The methods' agreement is therefore also counted without it. A value “on a cluster” is a hybrid's on the slab, corrected to the named method on a cluster that is cut from it, and so isn't independent of that hybrid's."], "members": [{"member": "Cl* + H* → HCl(g), with both atoms from the first of two neighbouring top atoms that aren't dimerised (GeH–Cl and GeH–H)", "r²SCAN+rVV10": 1.53, "CCSD(T) on a cluster": 1.65, "HSE06-D3(BJ)": 1.53, "rev-vdW-DF2": 1.21, "RPBE": 0.89, "ωB97M-V": 1.66}, {"member": "H* + H* → H₂(g), with both atoms from the first of two neighbouring top atoms that aren't dimerised (GeH–H and GeH–H)", "note": "Its own record lists a doubt.", "r²SCAN+rVV10": 0.93, "CCSD(T) on a cluster": 1.16, "HSE06-D3(BJ)": 0.96, "rev-vdW-DF2": 0.59, "RPBE": 0.46, "ωB97M-V": 1.13}], "agreement": {"margin": 0.03, "all methods but CCSD(T) on a cluster and RPBE": {"on_each_member's_sign": {"agree": 2, "disagree": 0}, "on_each_pair's_order": {"agree": 1, "disagree": 0}}, "all methods": {"on_each_member's_sign": {"agree": 2, "disagree": 0}, "on_each_pair's_order": {"agree": 1, "disagree": 0}}, "HSE06-D3(BJ) against r²SCAN+rVV10": {"on_each_member's_sign": {"agree": 2, "disagree": 0}, "on_each_pair's_order": {"agree": 1, "disagree": 0}, "mean_difference": 0.015, "mean_absolute_difference_as_percent_of_the_mean_size": 1.2, "mean_absolute_difference_in_changes_between_members_as_percent_of_their_mean_size": 5.0}, "rev-vdW-DF2 against r²SCAN+rVV10": {"on_each_member's_sign": {"agree": 2, "disagree": 0}, "on_each_pair's_order": {"agree": 1, "disagree": 0}, "mean_difference": -0.33, "mean_absolute_difference_as_percent_of_the_mean_size": 26.8, "mean_absolute_difference_in_changes_between_members_as_percent_of_their_mean_size": 3.3}, "ωB97M-V against r²SCAN+rVV10": {"on_each_member's_sign": {"agree": 2, "disagree": 0}, "on_each_pair's_order": {"agree": 1, "disagree": 0}, "mean_difference": 0.165, "mean_absolute_difference_as_percent_of_the_mean_size": 13.4, "mean_absolute_difference_in_changes_between_members_as_percent_of_their_mean_size": 11.7}, "CCSD(T) on a cluster against r²SCAN+rVV10": {"on_each_member's_sign": {"agree": 2, "disagree": 0}, "on_each_pair's_order": {"agree": 1, "disagree": 0}, "mean_difference": 0.175, "mean_absolute_difference_as_percent_of_the_mean_size": 14.2, "mean_absolute_difference_in_changes_between_members_as_percent_of_their_mean_size": 18.3}, "RPBE against r²SCAN+rVV10": {"on_each_member's_sign": {"agree": 2, "disagree": 0}, "on_each_pair's_order": {"agree": 1, "disagree": 0}, "mean_difference": -0.555, "mean_absolute_difference_as_percent_of_the_mean_size": 45.1, "mean_absolute_difference_in_changes_between_members_as_percent_of_their_mean_size": 28.3}}}]}